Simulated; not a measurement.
{"formula": "PbZrO3", "space_group": "R-3c", "property": "Seebeck coefficient against doping and temperature", "of": {"carriers": "holes"}, "method": {"name": "Boltzmann equation at a constant relaxation time, on r²SCAN's bands with spin–orbit coupling", "program": "The DFT code and BoltzTraP2 26.3.1", "known_error": "In our only tests with gaps over 1 eV in r²SCAN, on three oxides and TiCoSb, whose gaps reach 2.2 eV, it fell short of all 14 measured coefficients, typically by a third."}, "notes": ["BoltzTraP2 interpolated the bands from 198 k-points that symmetry leaves distinct, and misses further points near the edges by about 1 meV.", "Each mass is that of one parabolic band with as many holes and the same conductivity or Seebeck coefficient.", "The values without an axis are for grains of all orientations side by side.", "While one sign of carrier conducts, the coefficient depends on how the relaxation time changes with energy, and not on its length. The second set of values has scattering in proportion to the density of states, which in doped crystals missed measurements by more, nearly always falling short, and sometimes had the wrong sign.", "The highest power factor is sought among the dopings of 10¹⁷ to 10²¹ per cm³ that give the coefficient the carriers' own sign, and leave the Fermi level within 0.5 eV of the gap.", "Doping only moves the Fermi level in the static crystal's bands, which is crude at 10²¹ per cm³. Phonon drag and polarons are left out, and whether the crystal can be so doped or so heated isn't calculated.", "The remaining notes are on the crystal's structure and ground state.", "The gap in r²SCAN is typically 20 to 30% too narrow, by our tests.", "With spin–orbit coupling a gap in r²SCAN is usually too narrow, so it needn't be nearer the real one than the gap without."], "caution": "The crystal's structure or ground state is in some doubt; see the notes after the results.", "values": {"net_doping_per_cm3": [1e+18, 1e+19, 1e+20, 1e+21], "seebeck_coefficient_microvolt_per_K": {"300 K": [570, 372, 186, 61], "600 K": [668, 470, 277, 114], "900 K": [728, 530, 334, 155]}, "seebeck_coefficient_with_scattering_by_density_of_states_microvolt_per_K": {"300 K": [510, 314, 134, 22], "600 K": [602, 404, 212, 52], "900 K": [657, 459, 264, 86]}, "seebeck_coefficient_by_axis_microvolt_per_K": {"a": {"300 K": [569, 372, 186, 62], "600 K": [669, 471, 278, 117], "900 K": [731, 532, 337, 159]}, "c": {"300 K": [571, 374, 187, 60], "600 K": [667, 469, 275, 110], "900 K": [723, 525, 329, 148]}}, "conductivity_over_relaxation_time_1e18_per_ohm_m_s": {"300 K": [0.035, 0.35, 3.3, 27], "600 K": [0.03, 0.3, 2.9, 24], "900 K": [0.025, 0.25, 2.4, 21]}, "conductivity_over_relaxation_time_by_axis_1e18_per_ohm_m_s": {"a": {"300 K": [0.034, 0.34, 3.3, 26], "600 K": [0.029, 0.29, 2.9, 24], "900 K": [0.025, 0.24, 2.4, 21]}, "c": {"300 K": [0.036, 0.36, 3.5, 28], "600 K": [0.031, 0.31, 3.0, 25], "900 K": [0.025, 0.25, 2.5, 21]}}, "fermi_level_below_the_valence_band_top_eV": {"300 K": [-0.11, -0.05, 0.03, 0.17], "600 K": [-0.27, -0.15, -0.03, 0.15], "900 K": [-0.47, -0.29, -0.11, 0.11]}, "conductivity_mass_in_electron_masses": {"300 K": [0.81, 0.81, 0.84, 1.1], "600 K": [0.94, 0.95, 0.97, 1.2], "900 K": [1.1, 1.1, 1.2, 1.4]}, "seebeck_mass_in_electron_masses": {"300 K": [1.8, 1.8, 1.8, 2.1], "600 K": [1.9, 1.9, 2.0, 2.1], "900 K": [2.1, 2.1, 2.1, 2.1]}, "highest_power_factor_over_relaxation_time_1e10_W_per_m_K2_s": {"300 K": 12, "600 K": 33, "900 K": 50}, "doping_at_that_power_factor_per_cm3": {"300 K": 2e+20, "600 K": 6e+20, "900 K": 9e+20}, "seebeck_coefficient_at_that_power_factor_microvolt_per_K": {"300 K": 136, "600 K": 141, "900 K": 161}, "gap_of_these_bands_eV": 2.83}, "structure": {"cell": {"a": 5.864, "c": 14.259}, "sites": [["Pb", "6a", 0, 0, 0.25], ["Zr", "6b", 0, 0, 0], ["O", "18e", 0.4346, 0, 0.25]], "relaxed_in": "r²SCAN", "starting_structure": "a calculated one from the Open Quantum Materials Database"}, "ground_state": {"method": "r²SCAN", "program": "dft", "energy_above_hull_meV_per_atom": 50, "magnetic_order": "none"}, "notes_on_the_results": {"notes": ["The bands have a gap of 2.83 eV, against a gap of 3.20 eV without spin–orbit coupling.", "Within 0.3 eV of their top, the valence bands have maxima at the zone-boundary point k = (0, 0.5, 1) (3 valleys). Here k is in the reciprocal axes of the conventional cell. Valleys with a barrier of under 15 meV between them count as one.", "The remaining notes are on the crystal's structure and ground state.", "Another structure of this formula, a measured one (COD 2003071) in space group Pbam, lies 16 meV per atom below the crystal."]}, "run_times": {"this_property": ["r²SCAN+SOC single point with band energies, 3 runs (10 atoms, 4×4×4 k-mesh): from 10 s (bands at 44 k-points) to 14 s (bands at 121 k-points) on 16 vCPUs (AMD EPYC), summing to 36 s.", "BoltzTraP2, band interpolation and Boltzmann transport (10 atoms, 10 bands, 198 irreducible k-points): 8 s on 4 vCPUs (Intel Xeon).", "BoltzTraP2, band interpolation and search for valleys (10 atoms, 10 bands, 198 irreducible k-points): 3 s on 4 vCPUs (Intel Xeon).", "Together these used 10 vCPU-minutes."]}}